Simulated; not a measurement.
{"formula": "Sr3GaAs3", "space_group": "Cmce", "property": "Bader charges", "method": {"name": "r²SCAN+rVV10, with Bader's analysis of the density", "program": "our DFT code", "known_error": "In our tests on over 100 crystals, our DFT code's and VASP's mean charges of an element differed by 0.01 e in the median, and by about 0.3 e at most, in perchlorates, where our DFT code's match a calculation with all the electrons."}, "notes": ["Sites are numbered by element in the order of the structure's list, and are given only where an element's atoms differ by 0.05 e or more.", "A Bader charge is not an oxidation state: in a salt it's usually smaller, and in an alloy it also counts how the atoms share the space.", "Our own script averages the atoms' charges, and gives any maximum of the density on a bond between two like atoms of a non-metal or metalloid to those atoms."], "caution": "The crystal's structure or ground state is in some doubt; see the notes after the results.", "structure": {"cell": {"a": 19.212, "b": 6.515, "c": 12.693}, "sites": [["Sr", "8f", 0, 0.1833, 0.1473], ["Sr", "16g", 0.1761, 0.1935, 0.8698], ["Ga", "8d", 0.4133, 0, 0], ["As", "8f", 0, 0.2065, 0.3954], ["As", "16g", 0.1597, 0.2086, 0.6213]], "relaxed_in": "r²SCAN+rVV10", "starting_structure": "a calculated one from the Alexandria database"}, "values": {"mean_charges_e": {"Sr": 1.43, "Ga": 0.49, "As": -1.59}, "charges_of_unlike_sites_e": {"As1": -1.44, "As2": -1.67}, "mean_basin_volumes_Å3": {"Sr": 20.6, "Ga": 15.4, "As": 40.5}}, "ground_state": {"method": "r²SCAN+rVV10", "program": "our DFT code", "energy_above_hull_meV_per_atom": 0, "magnetic_order": "none"}, "notes_on_the_results": {"notes": ["The remaining notes are on the crystal's structure and ground state.", "At its size, the gap in r²SCAN+rVV10 is typically 20 to 40% too narrow, by our tests, and can be under half the real one."]}, "run_times": {"this_property": ["Our DFT code, r²SCAN+rVV10 single point with Bader charges (28 atoms, 48 k-points): 40 s on 16 vCPUs (Intel Xeon)."]}}